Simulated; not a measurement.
{"formula": "KAg2LaCl6", "space_group": "R3", "property": "effective masses", "method": {"name": "r²SCAN+rVV10 without spin–orbit coupling or phonons, as the bare bands' conductivity masses, averaged over each edge's carriers at 300 K", "program": "The DFT code and BoltzTraP2 26.3.1", "known_error": "In our tests against HSE06 with spin–orbit coupling, r²SCAN's mean masses were 8% off for the electrons of 12 semiconductors and 13% off for the holes of nine, which were mostly too light."}, "notes": ["A carrier's mass is the harmonic mean over directions.", "The distance to the next band is the least at one k-point, among the states within 0.1 eV of the edge.", "Coordinates of k are in the reciprocal axes of the conventional cell.", "The remaining notes are on the crystal's structure and ground state.", "r²SCAN+rVV10 puts Cu's and Ag's filled d levels too high, so such a compound's gap is typically 1 to 2 eV too narrow, and can close."], "structure": {"cell": {"a": 7.092, "c": 19.1}, "sites": [["K", "3a", 0, 0, 0], ["Ag", "3a", 0, 0, 0.1996], ["Ag", "3a", 0, 0, 0.7104], ["La", "3a", 0, 0, 0.5145], ["Cl", "9b", 0.0209, 0.6831, 0.7812], ["Cl", "9b", 0.0725, 0.3452, 0.2788]], "relaxed_in": "r²SCAN+rVV10", "starting_structure": "a calculated one from the Alexandria database"}, "values": {"electron_mass_mₑ": 0.61, "electron_masses_by_direction_mₑ": {"in the ab plane": 0.63, "along c": 0.57}, "electron_density_of_states_mass_mₑ": 0.57, "effective_density_of_conduction_states_at_300_K_per_cm3": 1.1e+19, "conduction_bottom_at": "Γ", "distance_to_the_next_conduction_band_eV": 0.28, "hole_mass_mₑ": 1.4, "hole_masses_by_direction_mₑ": {"in the ab plane": 1.7, "along c": 1.1}, "hole_density_of_states_mass_mₑ": 6.5, "effective_density_of_valence_states_at_300_K_per_cm3": 4.2e+20, "valence_top_at": "near k = (0, 0, 0.17)", "distance_to_the_next_valence_band_eV": 0.0}, "ground_state": {"method": "r²SCAN+rVV10", "program": "dft", "energy_above_hull_meV_per_atom": 81, "magnetic_order": "none"}, "notes_on_the_results": {"notes": ["The remaining notes are on the crystal's structure and ground state.", "The crystal's relaxation began in space group P1 with 10 atoms in the primitive cell, and ended within 0.03 Å of the higher symmetry of space group R3."]}, "run_times": {"this_property": ["r²SCAN+rVV10 single point with band energies, 5 runs (10 atoms, 48 k-points): from 13 s (bands at 112 k-points) to 39 s (bands at 320 k-points) on 16 vCPUs (Intel Xeon), summing to 2.1 min.", "BoltzTraP2, band interpolation and Boltzmann transport (10 atoms, 9 bands, 644 irreducible k-points): 20 s on 4 vCPUs (AMD EPYC).", "Together these used 35 vCPU-minutes."]}}